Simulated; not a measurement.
{"formula": "La6RuAg5", "space_group": "Cmmm", "property": "relaxed structure and formation energy", "method": {"name": "r²SCAN", "program": "dft", "known_error": "On alloys and other crystals with few anions or none in our tests, it missed measured formation enthalpies by 0.05 eV per atom and volumes by 1.5% on average. Its competing phases and elements may have used any of our builds. Put on one zero, their energies agreed within 0.13 meV per atom in nine of ten, but about one magnetic run in fifty ended in another state."}, "notes": ["A learned potential took the relaxation's first steps, and DFT finished it. No distortion of lower symmetry was looked for, except any that an order of spins or orbitals brings, so the crystal may be unstable against one.", "The hull is built from a list of measured and predicted phases of these elements, in the same method. Most of those were relaxed by a learned potential and then loosely by DFT, which in a few left the potential's cell as it was.", "In our tests the cohesive energies of 22 transition metals missed by 0.4 eV per atom on average, and a compound carries its elements' errors in proportion.", "The states at the Fermi level are averaged over about 0.1 eV.", "A label such as La1 counts that element's sites, in the structure's order.", "The formation energy is relative to double hcp La, hcp Ru and fcc Ag.", "Our list of phases has no other structure of this formula, so none was compared."], "values": {"formation_energy_eV_per_atom": -0.261, "energy_above_hull_meV_per_atom": 34, "cohesive_energy_eV_per_atom": 3.95, "band_gap_eV": 0.0, "states_at_fermi_level_per_eV_per_atom": 0.92, "unenhanced_sommerfeld_coefficient_mJ_per_K2_per_mol_of_atoms": 2.16, "density_g_per_cm3": 7.64, "volume_Å3_per_atom": 26.69, "magnetic_order": "none", "dimensions_of_bonding": 3, "is_polar": false, "nearest_neighbours_Å": {"La–Ru": 3.06, "La–Ag": 3.15}, "neighbours": {"La1": "2 Ru at 3.16 Å, 6 Ag (2 at 3.35, 2 at 3.41 and 2 at 3.42 Å) and 5 La (1 at 3.47 and 4 at 3.61 Å)", "La2": "1 Ru at 3.06 Å, 7 Ag at 3.15 to 3.42 Å and 6 La at 3.61 to 4.06 Å", "Ru": "8 La (4 at 3.06 and 4 at 3.16 Å) [cube]", "Ag1": "8 La (4 at 3.15 and 4 at 3.35 Å)", "Ag2": "8 La (2 at 3.17, 4 at 3.25 and 2 at 3.41 Å) and 4 Ag (2 at 3.39 and 2 at 3.80 Å)", "Ag3": "8 La (4 at 3.31 and 4 at 3.42 Å) and 6 Ag (2 at 3.65 and 4 at 3.80 Å)"}, "shortest_distances_of_other_pairs_Å": {"Ru–Ag": 3.79}, "lowest_mixture_of_other_formulas": [{"formula": "La3RuAg", "space_group": "Pnma", "share_of_atoms": 0.417, "formation_energy_eV_per_atom": -0.314, "structure_is_from": "Alexandria"}, {"formula": "LaAg", "space_group": "Pnma", "share_of_atoms": 0.333, "formation_energy_eV_per_atom": -0.268, "structure_is_by_analogy": true}, {"formula": "LaAg2", "space_group": "Imma", "share_of_atoms": 0.25, "formation_energy_eV_per_atom": -0.3, "structure_is_from": "the Materials Project"}], "energy_above_that_mixture_meV_per_atom": 34}, "structure": {"cell": {"a": 5.29, "b": 15.972, "c": 7.583}, "sites": [["La", "4k", 0, 0, 0.2288], ["La", "8n", 0, 0.3462, 0.24], ["Ru", "2b", 0.5, 0, 0], ["Ag", "2c", 0.5, 0, 0.5], ["Ag", "4i", 0, 0.1836, 0], ["Ag", "4j", 0, 0.1711, 0.5]], "relaxed_in": "r²SCAN", "before_relaxation": {"source": "a calculated one from the Alexandria database", "space_group": "Cmmm", "cell": {"a": 5.313, "b": 15.998, "c": 7.608}, "sites": [["La", "4k", 0, 0, 0.2292], ["La", "8n", 0, 0.3461, 0.2402], ["Ru", "2b", 0.5, 0, 0], ["Ag", "2c", 0.5, 0, 0.5], ["Ag", "4i", 0, 0.1822, 0], ["Ag", "4j", 0, 0.1713, 0.5]]}}, "notes_on_the_results": {"notes": ["No lower state came from starting with parallel or opposed spins."]}, "run_times": {"relaxation_and_ground_state": ["The learned potential PET-MAD, first guess at the structure, which DFT may not use (12 atoms): 14 s on 4 vCPUs (AMD EPYC).", "r²SCAN single point, 13 runs (12 atoms): from 18 s (120 k-points, light settings) to 52 s (120 k-points, spin-polarised, light settings) on 4 vCPUs (AMD EPYC), summing to 7.4 min.", "r²SCAN single point, 5 runs: from 12 s (12 atoms, 320 k-points) to 27 s (24 atoms, 80 k-points, spin-polarised, light settings) on 16 vCPUs (AMD EPYC), summing to 1.8 min.", "r²SCAN relaxation (12 atoms, 144 k-points, 6 steps): 17 s on 16 vCPUs (AMD EPYC).", "r²SCAN single point with band energies (12 atoms, 144 k-points, bands at 134 k-points): 22 s on 16 vCPUs (AMD EPYC).", "Together these used 70 vCPU-minutes."]}}